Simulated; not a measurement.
{"formula": "HfZrZn6", "space_group": "P-6m2", "property": "surface energy and work function", "of": {"face": "(1 0 -1 0)", "terminations": ["2 Zn, with Zn at 0.78 Å and Hf at 0.88 Å beneath it as cut", "2 Zn, with Zn at 0.80 Å and Zr at 0.89 Å beneath it as cut"]}, "method": {"name": "r²SCAN on a slab", "program": "dft", "known_error": "In our r²SCAN tests, work functions were 0.2 eV too low on average and up to 0.7 (37 faces of 16 crystals), and five elements' mean surface energies within 21% of measurement; compounds' are untested."}, "notes": ["The surface stress is rough: in our test on one face of a metal, it went from 0.8 to 1.9 N/m with the mesh and the thickness.", "The cut breaks 31.8 Zn–Zn (2.68 to 2.76 Å), 8.0 Hf–Zn (2.91 Å) and 8.0 Zr–Zn (2.91 Å) bonds per nm², for the two new faces together.", "The slab's two sides differ, so its energy and stress are their means, and any pair of numbers is in the order of the terminations.", "The slab is bare and stoichiometric. A learned potential (PET-OMat) chose its cut and starting positions, from which r²SCAN relaxed it, with its middle held. A reconstruction may have been missed, and no other thickness was tried.", "The values leave out spin–orbit coupling."], "structure": {"cell": {"a": 5.818, "c": 4.319}, "sites": [["Hf", "1a", 0, 0, 0], ["Zr", "1d", "1/3", "2/3", 0.5], ["Zn", "3j", 0.5104, 0.4896, 0], ["Zn", "3k", 0.8247, 0.1753, 0.5]], "relaxed_in": "r²SCAN", "starting_structure": "a calculated one, made by putting other elements into a structure from the Materials Project or the Crystallography Open Database and relaxing it with the learned potential PET-OMat", "slab": {"atoms": 24, "thickness_A": 15.1, "surface_cell": {"a": 4.32, "b": 5.82, "gamma": 90.0}}}, "values": {"mean_surface_energy_J_per_m2": 1.3, "work_function_eV": [4.39, 4.39], "mean_tensile_surface_stress_averaged_over_directions_N_per_m": 2.2, "outer_atoms_move_out_from_slab_middle_A": [{"Zn": 0.0}, {"Zn": -0.03}]}, "ground_state": {"method": "r²SCAN", "program": "dft", "energy_above_hull_meV_per_atom": 8, "magnetic_order": "none"}, "run_times": {"this_property": ["The learned potential PET-OMat, first guess at the structure, which DFT may not use (8 atoms): 10 s on 4 vCPUs (AMD EPYC).", "The learned potential PET-OMat, screening and relaxations of candidate slabs, 3 runs (at most 112 atoms): from 22 s (1 face) to 3.0 min (12 faces) on 16 vCPUs (AMD EPYC), summing to 4.6 min.", "r²SCAN relaxation in a fixed cell, 4 runs (cell with vacuum): from 28 s (24 atoms, 49 k-points, 4 steps) to 2.0 min (32 atoms, 49 k-points, 5 steps) on 16 vCPUs (Intel Xeon), summing to 4.0 min.", "r²SCAN single point, 4 runs (cell with vacuum): from 13 s (24 atoms, 100 k-points) to 2.0 min (32 atoms, 100 k-points) on 16 vCPUs, summing to 4.8 min.", "r²SCAN single point, 3 runs (8 atoms): from 24 s (1,600 k-points) to 78 s (1,690 k-points) on 4 vCPUs (Intel Xeon), summing to 2.6 min.", "Together these used 3.8 vCPU-hours.", "These runs were for 4 cuts of its faces together."]}}